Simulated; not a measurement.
{"series": "Core levels after adsorption of N2H4 on Si(100)", "what_changes": "how the surface is ended", "about": "These values are gathered from the members' own records, and the series may have further members that aren't given here. A pair of members is compared in the methods that have both. The methods disagree on it if two put it in opposite orders, each by more than any stated margin, and it's otherwise too close to tell if one is within that margin. Signs are counted likewise. A percentage is null where the mean size is within the margin. Agreement between methods doesn't show that they're right.", "quantities": [{"quantity": "N 1s binding energy from the clean face's vacuum level, in eV", "methods_and_checks": ["Plane-wave PAW DFT in VASP 6.6.1, as the difference of total energies with and without a core hole, corrected on a surface for the hole's periodic images. Each functional takes the same structure, which r²SCAN+rVV10 in our DFT code relaxed, mostly from a learned potential's proposal. Each element's binding energies are tied to one measured line, so the functionals' agreement on their size shows little, and it's their changes between members that test them. The runs have a frozen core, and on our test molecules r²SCAN's 2p shifts of Al, Si, P and S were on average 6 to 7% larger than all-electron PySCF's, by up to 0.6 eV, and some metals' were off by as large a share or more. A small shift whose initial- and final-state parts nearly cancel can be off by a larger one. A member with unlike atoms of an element gives the sort that its note names. Unless the quantity names an element, that atom can be of another element from one member to the next, as the one that binds comes first. Outside metals each face has its own zero, its vacuum level, so a change of binding energy between faces includes that of their potentials, and spectra wouldn't show it as it stands. Members can differ in their site and coverage, and their own records have the known errors."], "members": [{"member": "bare Si(100), with buckled dimers (p(2×2))", "note": "1s of N in N2H4, bonded to 2 H and N, and to Si of the surface", "r²SCAN": 407.12, "HSE06": 407.13, "PBEsol": 406.99}, {"member": "Si(100)-(2×1), with one F on each dimer atom", "note": "1s of N in N2H4, bonded to 2 H and N, and to Si of the surface", "r²SCAN": 407.23, "HSE06": 407.31, "PBEsol": 407.12}, {"member": "Si(100)-(2×1), with one OH and one H on each dimer, and every OH on the same side of the row", "note": "1s of N in N2H4 (which has no bond to the surface), bonded to 2 H and N", "r²SCAN": 405.61, "HSE06": 405.65, "PBEsol": 405.57}], "agreement": {"margin": 0.1, "all methods": {"on_each_member's_sign": {"agree": 3, "disagree": 0}, "on_each_pair's_order": {"agree": 3, "disagree": 0}}, "HSE06 against r²SCAN": {"on_each_member's_sign": {"agree": 3, "disagree": 0}, "on_each_pair's_order": {"agree": 3, "disagree": 0}, "mean_difference": 0.0433, "mean_absolute_difference_as_percent_of_the_mean_size": 0.0, "mean_absolute_difference_in_changes_between_members_as_percent_of_their_mean_size": 4.3}, "PBEsol against r²SCAN": {"on_each_member's_sign": {"agree": 3, "disagree": 0}, "on_each_pair's_order": {"agree": 3, "disagree": 0}, "mean_difference": -0.0933, "mean_absolute_difference_as_percent_of_the_mean_size": 0.0, "mean_absolute_difference_in_changes_between_members_as_percent_of_their_mean_size": 5.6}}}, {"quantity": "shift from free N2H4's N bonded to 2 H and N, in eV", "methods_and_checks": ["Plane-wave PAW DFT in VASP 6.6.1, as the difference of total energies with and without a core hole, corrected on a surface for the hole's periodic images. Each functional takes the same structure, which r²SCAN+rVV10 in our DFT code relaxed, mostly from a learned potential's proposal. Each element's binding energies are tied to one measured line, so the functionals' agreement on their size shows little, and it's their changes between members that test them. The runs have a frozen core, and on our test molecules r²SCAN's 2p shifts of Al, Si, P and S were on average 6 to 7% larger than all-electron PySCF's, by up to 0.6 eV, and some metals' were off by as large a share or more. A small shift whose initial- and final-state parts nearly cancel can be off by a larger one. A member with unlike atoms of an element gives the sort that its note names. Unless the quantity names an element, that atom can be of another element from one member to the next, as the one that binds comes first. Outside metals each face has its own zero, its vacuum level, so a change of binding energy between faces includes that of their potentials, and spectra wouldn't show it as it stands. Members can differ in their site and coverage, and their own records have the known errors."], "members": [{"member": "bare Si(100), with buckled dimers (p(2×2))", "note": "1s of N in N2H4, bonded to 2 H and N, and to Si of the surface; counted from free N2H4's N bonded to 2 H and N", "r²SCAN": 1.16, "HSE06": 1.14, "PBEsol": 0.99}, {"member": "Si(100)-(2×1), with one F on each dimer atom", "note": "1s of N in N2H4, bonded to 2 H and N, and to Si of the surface; counted from free N2H4's N bonded to 2 H and N", "r²SCAN": 1.27, "HSE06": 1.31, "PBEsol": 1.12}, {"member": "Si(100)-(2×1), with one OH and one H on each dimer, and every OH on the same side of the row", "note": "1s of N in N2H4 (which has no bond to the surface), bonded to 2 H and N; counted from free N2H4's N bonded to 2 H and N", "r²SCAN": -0.35, "HSE06": -0.34, "PBEsol": -0.43}], "agreement": {"margin": 0.1, "all methods": {"on_each_member's_sign": {"agree": 3, "disagree": 0}, "on_each_pair's_order": {"agree": 3, "disagree": 0}}, "HSE06 against r²SCAN": {"on_each_member's_sign": {"agree": 3, "disagree": 0}, "on_each_pair's_order": {"agree": 3, "disagree": 0}, "mean_difference": 0.01, "mean_absolute_difference_as_percent_of_the_mean_size": 2.5, "mean_absolute_difference_in_changes_between_members_as_percent_of_their_mean_size": 3.7}, "PBEsol against r²SCAN": {"on_each_member's_sign": {"agree": 3, "disagree": 0}, "on_each_pair's_order": {"agree": 3, "disagree": 0}, "mean_difference": -0.133, "mean_absolute_difference_as_percent_of_the_mean_size": 14.4, "mean_absolute_difference_in_changes_between_members_as_percent_of_their_mean_size": 5.6}}}, {"quantity": "shift from the substrate's own line, of a surface atom that the species has changed, in eV", "methods_and_checks": ["Plane-wave PAW DFT in VASP 6.6.1, as the difference of total energies with and without a core hole, corrected on a surface for the hole's periodic images. Each functional takes the same structure, which r²SCAN+rVV10 in our DFT code relaxed, mostly from a learned potential's proposal. Each element's binding energies are tied to one measured line, so the functionals' agreement on their size shows little, and it's their changes between members that test them. The runs have a frozen core, and on our test molecules r²SCAN's 2p shifts of Al, Si, P and S were on average 6 to 7% larger than all-electron PySCF's, by up to 0.6 eV, and some metals' were off by as large a share or more. A small shift whose initial- and final-state parts nearly cancel can be off by a larger one. A member with unlike atoms of an element gives the sort that its note names. Unless the quantity names an element, that atom can be of another element from one member to the next, as the one that binds comes first. Outside metals each face has its own zero, its vacuum level, so a change of binding energy between faces includes that of their potentials, and spectra wouldn't show it as it stands. Members can differ in their site and coverage, and their own records have the known errors."], "members": [{"member": "bare Si(100), with buckled dimers (p(2×2))", "note": "2p3/2 of surface Si bonded to 3 Si, and to N of the species", "r²SCAN": 0.7, "HSE06": 0.73, "PBEsol": 0.64}, {"member": "Si(100)-(2×1), with one F on each dimer atom", "note": "2p3/2 of surface Si bonded to F and 3 Si, and to N of the species", "r²SCAN": 1.35, "HSE06": 1.37, "PBEsol": 1.22}], "agreement": {"margin": 0.1, "all methods": {"on_each_member's_sign": {"agree": 2, "disagree": 0}, "on_each_pair's_order": {"agree": 1, "disagree": 0}}, "HSE06 against r²SCAN": {"on_each_member's_sign": {"agree": 2, "disagree": 0}, "on_each_pair's_order": {"agree": 1, "disagree": 0}, "mean_difference": 0.025, "mean_absolute_difference_as_percent_of_the_mean_size": 2.4, "mean_absolute_difference_in_changes_between_members_as_percent_of_their_mean_size": 1.5}, "PBEsol against r²SCAN": {"on_each_member's_sign": {"agree": 2, "disagree": 0}, "on_each_pair's_order": {"agree": 1, "disagree": 0}, "mean_difference": -0.095, "mean_absolute_difference_as_percent_of_the_mean_size": 9.3, "mean_absolute_difference_in_changes_between_members_as_percent_of_their_mean_size": 10.8}}}]}